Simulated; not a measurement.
{"formula": "CsAlP2Se7", "space_group": "C2", "property": "refractive index and optical absorption", "method": {"name": "r²SCAN+rVV10 by independent particles, moved to HSE06's gap, without excitons, local fields, phonons or spin–orbit coupling", "program": "dft", "known_error": "In our tests on 54 crystals with direct gaps over 1.2 eV, it missed the refractive index measured below the gap by 3% on average, while Abbe numbers were about a quarter too high, and absorption near the edge was often only half the measured."}, "notes": ["Local fields, which are strong in a molecule or a molecular ion, would lower the index most along its bonds, and can halve the birefringence.", "The onsets share the error of HSE06's gap. In our tests on 150 semiconductors to which it gave 1 to 4 eV, HSE06 missed the measured gap by 0.3 eV on average, and was up to about 1 eV too narrow in ionic ones.", "The remaining notes are on the crystal's structure and ground state.", "The gap in r²SCAN+rVV10 is typically 20 to 30% too narrow, by our tests."], "values": {"refractive_index_at_long_wavelengths": 2.43, "electronic_permittivity": 5.93, "refractive_index_at_589_nm": 2.66, "refractive_index_at_589_nm_by_polarisation": {"perpendicular to the ab plane": 2.44, "along b": 2.69, "along a": 2.82}, "birefringence_at_long_wavelengths": 0.24, "birefringence_at_589_nm": 0.383, "abbe_number": null, "onset_of_direct_absorption_at_1_per_μm_eV": 2.49, "onset_above_band_gap_eV": 0.06, "onset_of_direct_absorption_at_10_per_μm_eV": 2.86, "direct_absorption_at_589_nm_per_μm": 0, "efficiency_of_an_ideal_solar_cell_0.5_μm_thick_by_direct_absorption_percent": 11.8}, "structure": {"cell": {"a": 9.105, "b": 10.095, "c": 6.937, "beta": 97.73}, "sites": [["Cs", "2a", 0, 0, 0], ["Al", "2b", 0, 0.5824, 0.5], ["P", "4c", 0.2008, 0.2327, 0.575], ["Se", "2b", 0, 0.0947, 0.5], ["Se", "4c", 0.141, 0.4101, 0.726], ["Se", "4c", 0.156, 0.6063, 0.2229], ["Se", "4c", 0.1806, 0.7544, 0.6771]], "relaxed_in": "r²SCAN+rVV10", "starting_structure": "a calculated one from the Open Quantum Materials Database"}, "ground_state": {"method": "r²SCAN+rVV10", "program": "dft", "energy_above_hull_meV_per_atom": 0, "magnetic_order": "none"}, "notes_on_the_results": {"notes": ["Every transition is moved up by 0.57 eV, which makes the least direct gap 2.43 eV, as in HSE06. That is also its band gap.", "The transition across r²SCAN+rVV10's least direct gap, at Γ, is weak: its Kane energy 2|p|²/m is 0.83 eV, as a mean over polarisations. The first transition at that point whose mean Kane energy is 1 eV or more lies 1.11 eV higher.", "Some polarisation reaches 1 per μm at 2.44 eV, and at 2.69 eV all of them do, a spread of 0.26 eV. The first polarisation lies nearly perpendicular to the bc plane and the last at 15° from c, 83° apart.", "Up to 9 eV, the mean ε₂, smoothed by 0.1 eV, has peaks of 5.7 at 4.6 eV, 6.4 at 5.2 eV and 7.9 at 7.9 eV.", "The mean index rises by 0.2751 from 656 to 486 nm, for an Abbe number of 6.0, which doesn't count, since the crystal absorbs at or near those wavelengths.", "Sunlight (AM1.5G) offers 7.1 mA/cm² above the band gap of 2.43 eV, of which a film 500 nm thick on a mirror, with no reflection at its front, absorbs 6.0. With only the radiative loss of a perfect absorber with that gap, a film's efficiency would be 11.8%."]}, "run_times": {"this_property": ["HSE06 single point with band energies (11 atoms, 45 k-points, bands at 6 k-points): 53 s on 16 vCPUs (Intel Xeon).", "r²SCAN+rVV10 single point with independent-particle optics (11 atoms, 54 k-points, 124 bands, k·p interpolation between the k-points): 1.8 min on 4 vCPUs (Intel Xeon).", "r²SCAN+rVV10 single point with independent-particle optics (11 atoms, 54 k-points, 1 k-point for the optics, 21 empty bands): 73 s on 4 vCPUs (Intel Xeon).", "Together these used 26 vCPU-minutes."]}}